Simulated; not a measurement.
{"formula": "Pd2Ge", "space_group": "P-62m", "property": "formation and cohesive energy", "units": {"formation energy": "eV per atom", "cohesive energy": "eV per atom"}, "notes": ["These energies are for 0 K, without zero-point motion, and without spin–orbit coupling unless their method names it.", "The starting structure is a calculated one from the Materials Project, with 9 atoms in the primitive cell.", "Each ground state has the lowest of a few collinear magnetic orders, which needn't be the real crystal's.", "A method without structure_from relaxed the crystal itself. Its time sums all of its runs on this crystal, with any search of magnetic orders. A method with structure_from starts from that ground state, whose runs its time leaves out, and so does one with relaxed_again_from, which then relaxes the crystal by its own method. Runs on elements and free atoms, which many crystals share, are mostly left out too. Machines differ, so like runs' times can differ severalfold. K-points are counted before symmetry."], "calculated": {"learned potentials": [{"method": "MACE-MPA-0 (a learned potential that was trained on PBE), at its own relaxed structure and not DFT's", "program": "UPET 0.3.1; MACE 0.3.16; ASE 3.30", "values": {"formation energy": -0.543}, "vCPU_hours": 0.7, "longest_run": "The learned potentials MACE-MPA-0, PET-MAD, PET-OMat and PET-OMATPES, relaxation in each (58 atoms): 73 s on 4 vCPUs (AMD EPYC)", "time_is_shared_with": ["PET-MAD", "PET-OMATPES", "PET-OMat"]}, {"method": "PET-MAD (a learned potential that was trained on r²SCAN), at its own relaxed structure and not DFT's", "program": "UPET 0.3.1; MACE 0.3.16; ASE 3.30", "values": {"formation energy": -0.521}, "vCPU_hours": 0.7, "longest_run": "The learned potentials MACE-MPA-0, PET-MAD, PET-OMat and PET-OMATPES, relaxation in each (58 atoms): 73 s on 4 vCPUs (AMD EPYC)", "time_is_shared_with": ["PET-OMATPES", "PET-OMat", "MACE-MPA-0"]}, {"method": "PET-OMat (a learned potential that was trained on PBE), at its own relaxed structure and not DFT's", "program": "UPET 0.3.1; MACE 0.3.16; ASE 3.30", "values": {"formation energy": -0.532}, "vCPU_hours": 0.7, "longest_run": "The learned potentials MACE-MPA-0, PET-MAD, PET-OMat and PET-OMATPES, relaxation in each (58 atoms): 73 s on 4 vCPUs (AMD EPYC)", "time_is_shared_with": ["PET-MAD", "PET-OMATPES", "MACE-MPA-0"]}, {"method": "PET-OMATPES (a learned potential that was trained on r²SCAN), at its own relaxed structure and not DFT's", "program": "UPET 0.3.1; MACE 0.3.16; ASE 3.30", "values": {"formation energy": -0.52}, "vCPU_hours": 0.7, "longest_run": "The learned potentials MACE-MPA-0, PET-MAD, PET-OMat and PET-OMATPES, relaxation in each (58 atoms): 73 s on 4 vCPUs (AMD EPYC)", "time_is_shared_with": ["PET-MAD", "PET-OMat", "MACE-MPA-0"]}], "the local density approximation": [{"method": "LDA", "program": "our DFT code", "notes": ["Its PAW files were made for PBE, and in tests two programs' LDA formation energies typically differed by 0.01 eV per atom, and by 0.02 in oxides."], "values": {"formation energy": -0.582}, "magnetic_order": "none", "vCPU_hours": 0.13, "longest_run": "Our DFT code, LDA relaxation (9 atoms, 396 k-points, 8 steps): 32 s on 4 vCPUs (Intel Xeon)"}], "GGAs": [{"method": "AM05", "program": "VASP 6.6.1", "values": {"formation energy": -0.594}, "magnetic_order": "none"}, {"method": "BLYP", "program": "our DFT code", "notes": ["Its formation energy is from fcc Pd (space group Fm-3m, ferromagnetic in BLYP, unlike the real metal) and Ge (space group Fd-3m)."], "values": {"formation energy": -0.396}, "magnetic_order": "none", "vCPU_hours": 0.12, "longest_run": "Our DFT code, BLYP relaxation (9 atoms, 396 k-points, 7 steps): 29 s on 4 vCPUs (Intel Xeon)"}, {"method": "PBE", "program": "VASP 6.6.1", "notes": ["Its formation energy is from fcc Pd (space group Fm-3m, ferromagnetic in PBE, unlike the real metal) and Ge (space group Fd-3m)."], "values": {"formation energy": -0.529}, "magnetic_order": "none"}, {"method": "PBE", "program": "our DFT code", "values": {"formation energy": -0.533}, "magnetic_order": "none", "vCPU_hours": 0.21, "longest_run": "Our DFT code, PBE relaxation (9 atoms, 396 k-points, 8 steps): 34 s on 4 vCPUs (Intel Xeon)"}, {"method": "PBEsol", "program": "our DFT code", "values": {"formation energy": -0.584}, "magnetic_order": "none", "vCPU_hours": 0.13, "longest_run": "Our DFT code, PBEsol relaxation (9 atoms, 396 k-points, 9 steps): 32 s on 4 vCPUs (Intel Xeon)"}, {"method": "PBEsol", "program": "VASP 6.6.1", "values": {"formation energy": -0.583}, "magnetic_order": "none", "notes_on_the_results": {"notes": ["Its formation energy is from fcc Pd (space group Fm-3m, ferromagnetic in PBEsol, unlike the real metal) and Ge (space group Fd-3m)."]}}, {"method": "revPBE", "program": "our DFT code", "values": {"formation energy": -0.518}, "magnetic_order": "none", "vCPU_hours": 0.23, "longest_run": "Our DFT code, revPBE relaxation (9 atoms, 396 k-points, 9 steps): 35 s on 4 vCPUs (Intel Xeon)", "notes_on_the_results": {"notes": ["Its formation energy is from fcc Pd (space group Fm-3m, ferromagnetic in revPBE, unlike the real metal) and Ge (space group Fd-3m)."]}}, {"method": "RPBE", "program": "our DFT code", "notes": ["Its formation energy is from fcc Pd (space group Fm-3m, ferromagnetic in RPBE, unlike the real metal) and Ge (space group Fd-3m)."], "values": {"formation energy": -0.512}, "magnetic_order": "none", "vCPU_hours": 0.24, "longest_run": "Our DFT code, RPBE relaxation (9 atoms, 396 k-points, 9 steps): 34 s on 4 vCPUs (Intel Xeon)"}], "GGAs with dispersion forces": [{"method": "BEEF-vdW", "program": "VASP 6.6.1", "values": {"formation energy": -0.495}, "magnetic_order": "none", "notes_on_the_results": {"notes": ["Its formation energy is from fcc Pd (space group Fm-3m, ferromagnetic in BEEF-vdW, unlike the real metal) and Ge (space group Fd-3m)."]}}, {"method": "optB86b-vdW", "program": "VASP 6.6.1", "values": {"formation energy": -0.539}, "magnetic_order": "none", "notes_on_the_results": {"notes": ["Its formation energy is from fcc Pd (space group Fm-3m, ferromagnetic in optB86b-vdW, unlike the real metal) and Ge (space group Fd-3m)."]}}, {"method": "optB88-vdW", "program": "VASP 6.6.1", "values": {"formation energy": -0.492}, "magnetic_order": "none", "notes_on_the_results": {"notes": ["Its formation energy is from fcc Pd (space group Fm-3m, ferromagnetic in optB88-vdW, unlike the real metal) and Ge (space group Fd-3m)."]}}, {"method": "PBE+D3", "program": "our DFT code", "values": {"formation energy": -0.576}, "magnetic_order": "none", "vCPU_hours": 0.14, "longest_run": "Our DFT code, PBE+D3 relaxation (9 atoms, 396 k-points, 7 steps): 31 s on 4 vCPUs (Intel Xeon)"}, {"method": "rev-vdW-DF2", "program": "VASP 6.6.1", "values": {"formation energy": -0.528}, "magnetic_order": "none", "notes_on_the_results": {"notes": ["Its formation energy is from fcc Pd (space group Fm-3m, ferromagnetic in rev-vdW-DF2, unlike the real metal) and Ge (space group Fd-3m)."]}}, {"method": "revPBE+D3", "program": "our DFT code", "values": {"formation energy": -0.605}, "magnetic_order": "none", "vCPU_hours": 0.14, "longest_run": "Our DFT code, revPBE+D3 relaxation (9 atoms, 396 k-points, 7 steps): 27 s on 4 vCPUs (Intel Xeon)"}, {"method": "rVV10", "program": "VASP 6.6.1", "values": {"formation energy": -0.462}, "magnetic_order": "none", "notes_on_the_results": {"notes": ["Its formation energy is from fcc Pd (space group Fm-3m, ferromagnetic in rVV10, unlike the real metal) and Ge (space group Fd-3m)."]}}, {"method": "vdW-DF-cx", "program": "VASP 6.6.1", "values": {"formation energy": -0.565}, "magnetic_order": "none"}, {"method": "vdW-DF2", "program": "VASP 6.6.1", "values": {"formation energy": -0.336}, "magnetic_order": "none", "notes_on_the_results": {"notes": ["Its formation energy is from fcc Pd (space group Fm-3m, ferromagnetic in vdW-DF2, unlike the real metal) and Ge (space group Fd-3m)."]}}, {"method": "vdW-DF3-opt2", "program": "VASP 6.6.1", "values": {"formation energy": -0.53}, "magnetic_order": "none", "notes_on_the_results": {"notes": ["Its formation energy is from fcc Pd (space group Fm-3m, ferromagnetic in vdW-DF3-opt2, unlike the real metal) and Ge (space group Fd-3m)."]}}, {"method": "BEEF-vdW, with its ensemble's spread", "program": "VASP 6.6.1", "relaxed_again_from": "r²SCAN", "uncertainty_of_the_calculation": {"formation energy": 0.12}, "values": {"formation energy": -0.495}}], "meta-GGAs": [{"method": "LAK", "program": "VASP 6.6.1", "notes": ["Its formation energy is from fcc Pd (space group Fm-3m, ferromagnetic in LAK, unlike the real metal) and Ge (space group Fd-3m)."], "values": {"formation energy": -0.442}, "magnetic_order": "none"}, {"method": "MS2", "program": "VASP 6.6.1", "values": {"formation energy": -0.597}, "magnetic_order": "none", "notes_on_the_results": {"notes": ["Its formation energy is from fcc Pd (space group Fm-3m, ferromagnetic in MS2, unlike the real metal) and Ge (space group Fd-3m)."]}}, {"method": "OFR2", "program": "VASP 6.6.1", "notes": ["In our tests this functional took one or more elements, which it isn't run on, to energies that seem too low by over 0.1 eV per atom. A compound could do the same."], "values": {"formation energy": -0.526}, "magnetic_order": "none", "notes_on_the_results": {"notes": ["Its formation energy is from fcc Pd (space group Fm-3m, ferromagnetic in OFR2, unlike the real metal) and Ge (space group Fd-3m)."]}}, {"method": "revTPSS", "program": "VASP 6.6.1", "notes": ["In our tests this functional took one or more elements, which it isn't run on, to energies that seem too low by over 0.1 eV per atom. A compound could do the same."], "values": {"formation energy": -0.609}, "magnetic_order": "none", "notes_on_the_results": {"notes": ["Its formation energy is from fcc Pd (space group Fm-3m, ferromagnetic in revTPSS, unlike the real metal) and Ge (space group Fd-3m)."]}}, {"method": "r²SCAN", "program": "our DFT code", "values": {"formation energy": -0.522, "cohesive energy": 4.55}, "magnetic_order": "none", "vCPU_hours": 0.23, "longest_run": "Our DFT code, r²SCAN relaxation (9 atoms, 896 k-points, 4 steps): 39 s on 4 vCPUs (Intel Xeon 6975P-C)", "notes_on_the_results": {"notes": ["Its formation energy is from fcc Pd (space group Fm-3m, ferromagnetic in r²SCAN, unlike the real metal; the moments lower it by about 10 meV per atom) and Ge (space group Fd-3m)."]}}, {"method": "r²SCAN", "program": "VASP 6.6.1", "values": {"formation energy": -0.525, "cohesive energy": 4.54}, "magnetic_order": "none", "notes_on_the_results": {"notes": ["Its formation energy is from fcc Pd (space group Fm-3m, ferromagnetic in r²SCAN, unlike the real metal; the moments lower it by about 10 meV per atom) and Ge (space group Fd-3m)."]}}, {"method": "r²SCAN", "program": "ABINIT 10.8.3", "values": {"formation energy": -0.507}, "magnetic_order": "none", "notes_on_the_results": {"notes": ["Its formation energy is from fcc Pd (space group Fm-3m, ferromagnetic in r²SCAN, unlike the real metal; the moments lower it by about 10 meV per atom) and Ge (space group Fd-3m)."]}}, {"method": "r²SCAN+D3", "program": "our DFT code", "values": {"formation energy": -0.543}, "magnetic_order": "none", "vCPU_hours": 0.18, "longest_run": "Our DFT code, r²SCAN+D3 relaxation (9 atoms, 396 k-points, 6 steps): 32 s on 4 vCPUs (Intel Xeon)", "notes_on_the_results": {"notes": ["Its formation energy is from fcc Pd (space group Fm-3m, ferromagnetic in r²SCAN+D3, unlike the real metal; the moments lower it by about 10 meV per atom) and Ge (space group Fd-3m)."]}}, {"method": "r²SCAN+D4", "program": "our DFT code", "values": {"formation energy": -0.537}, "magnetic_order": "none", "vCPU_hours": 0.31, "longest_run": "Our DFT code, r²SCAN+D4 single point (9 atoms, 896 k-points): 32 s on 4 vCPUs (Intel Xeon)", "notes_on_the_results": {"notes": ["Its formation energy is from fcc Pd (space group Fm-3m, ferromagnetic in r²SCAN+D4, unlike the real metal; the moments lower it by about 10 meV per atom) and Ge (space group Fd-3m)."]}}, {"method": "r²SCAN+rVV10", "program": "our DFT code", "values": {"formation energy": -0.539, "cohesive energy": 4.86}, "magnetic_order": "none", "vCPU_hours": 0.29, "longest_run": "Our DFT code, r²SCAN+rVV10 single point with band energies (9 atoms, 396 k-points, bands at 158 k-points): 25 s on 16 vCPUs (AMD EPYC)", "notes_on_the_results": {"notes": ["Its formation energy is from fcc Pd (space group Fm-3m, ferromagnetic in r²SCAN+rVV10, unlike the real metal; the moments lower it by about 10 meV per atom) and Ge (space group Fd-3m)."]}}, {"method": "r²SCAN-L", "program": "VASP 6.6.1", "notes": ["In our tests this functional took one or more elements, which it isn't run on, to energies that seem too low by over 0.1 eV per atom. A compound could do the same."], "values": {"formation energy": -0.474}, "magnetic_order": "none", "notes_on_the_results": {"notes": ["Its formation energy is from fcc Pd (space group Fm-3m, ferromagnetic in r²SCAN-L, unlike the real metal) and Ge (space group Fd-3m)."]}}, {"method": "SCAN", "program": "VASP 6.6.1", "notes": ["Its formation energy is from fcc Pd (space group Fm-3m, ferromagnetic in SCAN, unlike the real metal) and Ge (space group Fd-3m)."], "values": {"formation energy": -0.593}, "magnetic_order": "none"}], "hybrid functionals": [{"method": "B3LYP", "program": "our DFT code", "values": {"formation energy": -0.542}, "magnetic_order": "none", "vCPU_hours": 3.0, "longest_run": "Our DFT code, B3LYP relaxation (9 atoms, 112 k-points, 6 steps): 4.0 min on 16 vCPUs (AMD EPYC)", "notes_on_the_results": {"notes": ["Its formation energy is from fcc Pd (space group Fm-3m, ferromagnetic in the lowest state that our search found in B3LYP, unlike the real metal) and Ge (space group Fd-3m)."]}}, {"method": "HSE06", "program": "our DFT code", "notes": ["Its formation energy is from fcc Pd (space group Fm-3m, ferromagnetic in the lowest state that our search found in HSE06, unlike the real metal; the moments lower it by about 50 meV per atom) and Ge (space group Fd-3m)."], "values": {"formation energy": -0.69}, "magnetic_order": "none", "vCPU_hours": 3.0, "longest_run": "Our DFT code, HSE06 relaxation (9 atoms, 112 k-points, 6 steps): 4.9 min on 16 vCPUs (AMD EPYC)"}, {"method": "HSE06", "program": "VASP 6.6.1", "notes": ["Its formation energy is from fcc Pd (space group Fm-3m, ferromagnetic in the lowest state that our search found in HSE06, unlike the real metal; the moments lower it by about 50 meV per atom) and Ge (space group Fd-3m)."], "values": {"formation energy": -0.684}, "magnetic_order": "ferromagnetic, too faint to trust"}, {"method": "HSE06+D3", "program": "our DFT code", "values": {"formation energy": -0.749}, "magnetic_order": "none", "vCPU_hours": 2.0, "longest_run": "Our DFT code, HSE06+D3 relaxation (9 atoms, 112 k-points, 7 steps): 3.3 min on 16 vCPUs (AMD EPYC)", "notes_on_the_results": {"notes": ["Its formation energy is from fcc Pd (space group Fm-3m, ferromagnetic in the lowest state that our search found in HSE06+D3, unlike the real metal; the moments lower it by about 50 meV per atom) and Ge (space group Fd-3m)."]}}, {"method": "HSEsol", "program": "our DFT code", "values": {"formation energy": -0.722}, "magnetic_order": "none", "vCPU_hours": 2.2, "longest_run": "Our DFT code, HSEsol relaxation (9 atoms, 112 k-points, 6 steps): 3.7 min on 16 vCPUs (Intel Xeon)", "notes_on_the_results": {"notes": ["Its formation energy is from fcc Pd (space group Fm-3m, ferromagnetic in the lowest state that our search found in HSEsol, unlike the real metal) and Ge (space group Fd-3m)."]}}, {"method": "PBE0", "program": "our DFT code", "values": {"formation energy": -0.711}, "magnetic_order": "none", "vCPU_hours": 3.6, "longest_run": "Our DFT code, PBE0 relaxation (9 atoms, 112 k-points, 5 steps): 4.3 min on 16 vCPUs (Intel Xeon)", "notes_on_the_results": {"notes": ["Its formation energy is from fcc Pd (space group Fm-3m, ferromagnetic in the lowest state that our search found in PBE0, unlike the real metal) and Ge (space group Fd-3m)."]}}, {"method": "r²SCAN0", "program": "our DFT code", "values": {"formation energy": -0.69}, "magnetic_order": "none", "vCPU_hours": 3.8, "longest_run": "Our DFT code, r²SCAN0 single point (9 atoms, 112 k-points, spin-polarised): 4.5 min on 16 vCPUs (Intel Xeon)", "notes_on_the_results": {"notes": ["Its formation energy is from fcc Pd (space group Fm-3m, ferromagnetic in the lowest state that our search found in r²SCAN0, unlike the real metal) and Ge (space group Fd-3m)."]}}, {"method": "r²SCANh", "program": "our DFT code", "values": {"formation energy": -0.592}, "magnetic_order": "none", "vCPU_hours": 2.6, "longest_run": "Our DFT code, r²SCANh single point (9 atoms, 112 k-points, spin-polarised): 2.8 min on 16 vCPUs (AMD EPYC)", "notes_on_the_results": {"notes": ["Its formation energy is from fcc Pd (space group Fm-3m, ferromagnetic in the lowest state that our search found in r²SCANh, unlike the real metal) and Ge (space group Fd-3m)."]}}], "the RPA": [{"method": "RPA", "program": "VASP 6.6.1", "structure_from": "r²SCAN", "uncertainty_of_the_calculation": {"formation energy": 0.03, "cohesive energy": 0.09}, "notes": ["The RPA's orbitals, r²SCAN's and not PBEsol's, were chosen here partly because they matched measured energies and volumes slightly better, in tests that may have included this crystal."], "values": {"formation energy": -0.56, "cohesive energy": 4.23}}]}, "without_a_value": [{"methods": ["AFQMC on cohesion, on r²SCAN in our DFT code"], "why": "Our set-up doesn't run it: This set-up of AFQMC has no energy for a free atom of Pd."}, {"methods": ["diffusion Monte Carlo on cohesion, on r²SCAN in our DFT code"], "why": "Our set-up doesn't run it: As it's set up here, diffusion Monte Carlo takes only an insulator without moments, and this crystal isn't one."}]}